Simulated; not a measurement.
{"formula": "LaIn3", "space_group": "Pm-3m", "property": "surface energy and work function", "of": {"face": "(1 1 0)", "termination": "half a plane of In, with LaIn at 1.69 Å beneath it as cut"}, "method": {"name": "r²SCAN on a slab", "program": "dft", "known_error": "In our r²SCAN tests, work functions were 0.2 eV too low on average and up to 0.7 (37 faces of 16 crystals), and five elements' mean surface energies within 21% of measurement; compounds' are untested."}, "notes": ["The surface stress is rough: in our test on one face of a metal, it went from 0.8 to 1.9 N/m with the mesh and the thickness.", "The cut leaves half of one plane on each side, and a face that ends in a whole plane can have very different values.", "The cut breaks 18.7 In–In (3.37 Å) and 18.7 La–In (3.37 Å) bonds per nm², for the two new faces together.", "The slab is bare and stoichiometric. A learned potential (PET-OMat) chose its cut and starting positions, from which r²SCAN relaxed it. A reconstruction may have been missed, and no other thickness was tried.", "The remaining notes are on the crystal's structure and ground state.", "A real form can lie above another if it is made at high pressure or temperature. DFT can also misrank two forms, as r²SCAN puts rutile above anatase, and hcp Co above bcc."], "caution": "The crystal's structure or ground state is in some doubt; see the notes after the results.", "values": {"surface_energy_J_per_m2": 0.86, "work_function_eV": 3.73, "tensile_surface_stress_averaged_over_directions_N_per_m": 0.4, "outer_atoms_move_out_from_slab_middle_A": {"In": -0.25}}, "structure": {"cell": {"a": 4.767}, "sites": [["La", "1a", 0, 0, 0], ["In", "3c", 0, 0.5, 0.5]], "relaxed_in": "r²SCAN", "starting_structure": "a calculated one from the Materials Project", "slab": {"atoms": 40, "thickness_A": 16.9, "surface_cell": {"a": 6.74, "b": 9.53, "gamma": 90.0}}}, "ground_state": {"method": "r²SCAN", "program": "dft", "energy_above_hull_meV_per_atom": 10, "magnetic_order": "none"}, "notes_on_the_results": {"notes": ["Another cut of this face gives 0.86 J/m², as the mean of its two sides.", "The remaining notes are on the crystal's structure and ground state.", "The crystal lies 10 meV per atom above another structure of this formula, one built by analogy with a form of LaAl₃, in space group P6_3/mmc."]}, "run_times": {"this_property": ["The learned potential PET-OMat, first guess at the structure, which DFT may not use (4 atoms): 10 s on 4 vCPUs (AMD EPYC).", "The learned potential PET-OMat, screening and relaxations of candidate slabs, 3 runs (at most 112 atoms): from 20 s (1 face) to 88 s (9 faces) on 16 vCPUs, summing to 2.4 min.", "r²SCAN relaxation in a fixed cell, 4 runs (cell with vacuum): from 16 s (24 atoms, 36 k-points, 4 steps) to 68 s (40 atoms, 24 k-points, 5 steps) on 16 vCPUs (AMD EPYC), summing to 2.4 min.", "r²SCAN single point, 3 runs (cell with vacuum): from 17 s (24 atoms, 81 k-points) to 57 s (40 atoms, 54 k-points) on 16 vCPUs (AMD EPYC), summing to 1.9 min.", "r²SCAN single point, 5 runs: from 16 s (4 atoms, 2,016 k-points) to 70 s (8 atoms, 1,080 k-points) on 4 vCPUs (AMD EPYC), summing to 3.3 min.", "Together these used 2.0 vCPU-hours.", "These runs were for 4 cuts of its faces together."]}}